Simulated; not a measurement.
{"formula": "AgCoTeO6", "space_group": "Cc", "property": "relaxed structure and formation energy", "method": {"name": "r²SCAN+U (U = 2.3 eV on Co)", "program": "dft", "known_error": "On oxides and halides with a U in our tests, it missed measured formation enthalpies by 0.03 eV per atom and volumes by 1% on average. Its competing phases and elements may have used one too. Put on one zero, their energies agreed within 0.13 meV per atom in nine of ten, but about one magnetic run in fifty ended in another state."}, "notes": ["A learned potential took the relaxation's first steps, and DFT finished it. No distortion of lower symmetry was looked for, except any that an order of spins or orbitals brings, so the crystal may be unstable against one.", "The values with spin–orbit coupling rest on a further run, with no atom moved and the spins started along c. All the others leave it out.", "The hull is built from a list of measured and predicted phases of these elements, in the same method. Most of those were relaxed by a learned potential and then loosely by DFT, which in a few left the potential's cell as it was.", "The energies of the metals with a U, and of O₂, F₂ and Cl₂, each have a shift that is fitted to measured formation enthalpies.", "A label such as O1 counts that element's sites, in the structure's order.", "The formation energy is relative to fcc Ag, Co's fitted energy, trigonal Te and O₂'s fitted energy.", "Our list of phases has no other structure of this formula, so none was compared.", "r²SCAN+U can choose the wrong magnetic order, or give one to a crystal that really has none.", "With a U, an order of the d orbitals can distort a crystal far more than it really does."], "caution": "Some of these results are doubtful; see the notes after them.", "structure": {"cell": {"a": 4.976, "b": 8.765, "c": 9.585, "beta": 93.01}, "sites": [["Ag", "4a", 0, 0.0004, 0], ["Co", "4a", 0.0009, 0.3586, 0.2502], ["Te", "4a", 0.0005, 0.3043, 0.7495], ["O", "4a", 0.1445, 0.4757, 0.8567], ["O", "4a", 0.1844, 0.2194, 0.3566], ["O", "4a", 0.199, 0.1578, 0.8647], ["O", "4a", 0.3015, 0.3449, 0.1366], ["O", "4a", 0.3134, 0.2771, 0.641], ["O", "4a", 0.3555, 0.025, 0.142]], "relaxed_in": "r²SCAN+U (U = 2.3 eV on Co)", "before_relaxation": {"source": "a calculated one from the Alexandria database", "space_group": "P-31c", "cell": {"a": 5.068, "c": 9.599}, "sites": [["Ag", "2b", 0, 0, 0], ["Co", "2c", "1/3", "2/3", 0.25], ["Te", "2d", "2/3", "1/3", 0.25], ["O", "12i", 0.0116, 0.3793, 0.1382]]}}, "values": {"formation_energy_eV_per_atom": -0.844, "energy_above_hull_meV_per_atom": 58, "band_gap_eV": 0.43, "gap_is_direct": false, "least_direct_gap_eV": 0.51, "density_g_per_cm3": 6.21, "volume_Å3_per_atom": 11.6, "magnetic_order": "antiferromagnetic", "kind_of_order_is_decided_in_this_method": true, "net_moment_μB_per_formula_unit": 0.0, "formation_energy_with_spin_orbit_eV_per_atom": -0.837, "band_gap_with_spin_orbit_eV": 0.41, "dimensions_of_bonding": 3, "is_polar": false, "nearest_neighbours_Å": {"Co–O": 1.81, "Te–O": 1.93, "Ag–O": 2.16}, "neighbours": {"Ag": "6 O (4 at 2.16 to 2.19 and 2 at 2.56 to 2.57 Å) [AgO₆ octahedron, uneven bonds, angles 84 to 96°]", "Co": "6 O at 1.81 to 1.91 Å [CoO₆ octahedron, angles 80 to 96°]", "Te": "6 O (4 at 1.93 and 2 at 1.94 Å) [TeO₆ octahedron, angles 78 to 96°]", "O1, O3, O4 and O6": "1 Co at 1.89 to 1.91 Å, 1 Te at 1.93 to 1.94 Å and 1 Ag at 2.16 to 2.19 Å", "O2 and O5": "1 Co at 1.81 Å, 1 Te at 1.93 Å (Co–O–Te 100°) and 1 Ag at 2.56 to 2.57 Å"}, "shortest_distances_of_other_pairs_Å": {"Ag–Co": 3.58}, "lowest_mixture_of_other_formulas": [{"formula": "AgTeO4", "space_group": "P2_1/c", "share_of_atoms": 0.333, "formation_energy_eV_per_atom": -0.823, "structure_is_by_analogy": true}, {"formula": "CoTeO4", "space_group": "P2_1/c", "share_of_atoms": 0.333, "formation_energy_eV_per_atom": -1.258, "structure_is_from": "the Materials Project"}, {"formula": "AgCoO2", "space_group": "P6_3/mmc", "share_of_atoms": 0.222, "formation_energy_eV_per_atom": -0.935, "structure_is_from": "the Materials Project"}, {"formula": "O2", "share_of_atoms": 0.111}], "energy_above_that_mixture_meV_per_atom": 58}, "notes_on_the_results": {"notes": ["The crystal's structure is within 0.1 Å of space group C2/c.", "The crystal's relaxation began in space group P-31c with 18 atoms in the primitive cell, and didn't keep that symmetry.", "Through its 6 O, Ag shares corners with 6 Co and 6 Te. Through its 6 O, Co shares edges with 3 Te, and corners with 6 Ag. Through its 6 O, Te shares edges with 3 Co, and corners with 6 Ag.", "Against the structure on which the magnetic orders were first compared, the lowest one's relaxation strains the crystal by up to 2.9% and shifts atoms by up to 0.34 Å.", "Occupations of the d shells' natural orbitals, out of 1 for each spin, with U = 2.3 eV on Co: Co, majority 0.99 × 3, 0.53, 0.52 and minority 0.99, 0.98, 0.48, 0.34, 0.27.", "The electrons with a U may settle in several states, and this is the lowest that a search found in this cell. The orbitals with a U have less symmetry than the starting structure, and the atoms were free to follow.", "The band gap is indirect, from a point near k = (0.34, 0.95, −0.49) to the zone-boundary point k = (0, 1, 0.5). The least direct gap lies at a point near k = (0.24, 0.67, −0.24). Here k is in the reciprocal axes of the conventional cell.", "The crystal has moments on Ag, which has no U, and in our tests on such compounds the gap in r²SCAN+U was typically a third of HSE06's."]}, "run_times": {"relaxation_and_ground_state": ["The learned potential PET-OMat, first guess at the structure, which DFT may not use (18 atoms): 12 s on 4 vCPUs (AMD EPYC).", "r²SCAN+U single point, 20 runs (18 atoms): from 11 s (196 k-points, light settings) to 49 s (48 k-points, spin-polarised) on 4 vCPUs (AMD EPYC), summing to 10 min.", "r²SCAN+U single point, 59 runs (spin-polarised): from 9 s (18 atoms, 150 k-points, light settings) to 6.3 min (72 atoms, 48 k-points, light settings) on 16 vCPUs (AMD EPYC), summing to 54 min.", "r²SCAN+U single point (72 atoms, 192 k-points, spin-polarised): 10 min on 32 vCPUs (AMD EPYC).", "r²SCAN+U search for the lowest filling of the orbitals, 3 runs (18 atoms, spin-polarised, light settings): from 3.5 min to 7.9 min (both of those: 12 k-points) on 4 vCPUs (AMD EPYC), summing to 16 min.", "r²SCAN+U search for the lowest filling of the orbitals (72 atoms, 6 k-points, spin-polarised, light settings): 3.4 min on 16 vCPUs (AMD EPYC).", "r²SCAN+U relaxation, 16 runs: from 32 s (18 atoms, 256 k-points, spin-polarised, 6 steps) to 16 min (72 atoms, 56 k-points, spin-polarised, 8 steps) on 16 vCPUs (AMD EPYC), summing to 84 min.", "r²SCAN+U single point, 7 runs (18 atoms, spin-polarised, light settings): from 15 s (196 k-points) to 52 s (128 k-points) on 16 vCPUs (AMD EPYC), summing to 3.7 min.", "r²SCAN+U single point with band energies, 3 runs (18 atoms, spin-polarised): from 21 s (60 k-points, bands at 21 k-points) to 1.7 min (180 k-points, bands at 369 k-points) on 16 vCPUs (AMD EPYC), summing to 2.8 min.", "r²SCAN+U+SOC single point with band energies (18 atoms, 60 k-points, bands at 21 k-points): 4.1 min on 16 vCPUs (AMD EPYC).", "Together these used 48 vCPU-hours."]}}